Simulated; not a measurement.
{"formula": "U3Si2", "space_group": "P4/mbm", "property": "magnetic ground state among collinear orders", "method": {"name": "r²SCAN", "program": "dft", "known_error": "On compounds of Ce, Yb and the actinides in our tests, it told rightly whether a magnet has a net moment or is an antiferromagnet in 29 of 41, and gave moments to 30 of 43 that have no magnetic order."}, "notes": ["The moments are spins alone, and a site's is that within a sphere whose radius is about 0.4 of its atom's shortest bond.", "A label such as U1 counts that element's sites, in the structure's order.", "The values with spin–orbit coupling rest on a further run, with no atom moved and the spins started along c. All the others leave it out.", "A partly filled 5f shell has several states in r²SCAN, and a calculation can end in one that is up to 0.1 eV per atom above the lowest, with another gap and another ranking of the magnetic orders. In our tests, r²SCAN's volumes for metals with moments on uranium ran from 4% too small to 7% too large.", "The moments on uranium are the spins alone, without the orbital moment, which opposes the spin and is usually as large or larger. The real moments on uranium, and their order, may be quite different, and in many such metals they vanish.", "The fillings of the 5f orbitals in these states weren't compared, so some of the difference between them may not be a coupling of the spins.", "DFT can miss strong correlation in the 5f bands of uranium, so the real states at the Fermi level may be quite different.", "r²SCAN can give a metal moments that are too large, or that the real one lacks, and can choose the wrong order."], "caution": "Some of these results are doubtful; see the notes after them.", "values": {"magnetic_order": "antiferromagnetic", "kind_of_order_is_decided_in_this_method": true, "net_moment_μB_per_formula_unit": 0.0, "site_moments_μB": {"U1": [2.13, -2.13], "U2": [2.09, -2.09]}, "with_spin_orbit": {"sizes_of_spin_moments_μB": {"U": 1.91}}, "without_it_on_the_same_k_points": {"sizes_of_spin_moments_μB": {"U": 2.1}}, "list_of_orders": [{"order": "the ground state's order (spins opposed in half of the U1–U2 pairs at 3.38 Å, all of the U2–U2 pairs at 3.83 Å and none of the U1–U1 pairs at 5.25 Å)", "energy_meV_per_magnetic_atom": -7.2}, {"order": "parallel spins", "energy_meV_per_magnetic_atom": 0}, {"order": "spins opposed in half of the U1–U2 pairs at 3.38 Å, all of the U2–U2 pairs at 3.83 Å and all of the U1–U1 pairs at 5.25 Å", "energy_meV_per_magnetic_atom": 7.1}, {"order": "spins opposed in all of the U1–U2 pairs at 3.38 Å, none of the U2–U2 pairs at 3.83 Å and none of the U1–U1 pairs at 5.25 Å", "energy_meV_per_magnetic_atom": 87}]}, "structure": {"cell": {"a": 7.422, "c": 3.973}, "sites": [["U", "2a", 0, 0, 0], ["U", "4h", 0.1814, 0.6814, 0.5], ["Si", "4g", 0.3858, 0.8858, 0]], "relaxed_in": "r²SCAN", "starting_structure": "a calculated one from the Materials Project"}, "measured": ["Measurements find no magnetic order, down to 2 K, by heat capacity and resistivity, on a polycrystal (Antonio et al., arXiv:1807.01757, 2018)."], "ground_state": {"method": "r²SCAN", "program": "dft", "energy_above_hull_meV_per_atom": 96}, "notes_on_the_results": {"notes": ["By their coarse meshes of k-points, the list's energies can be several meV off.", "Spins are opposed in half of the U1–U2 pairs at 3.37 Å and in none of the U2–U2 pairs at 3.81 Å.", "This is the lowest state found from 16 collinear starts. The list's distances and energies, per U, are from rougher runs with fewer k-points, on the structure relaxed from parallel spins. With the two compared states relaxed and with the full k-points, this state lies 21 meV per U below parallel spins. The list leaves out further states, from +8.9 up.", "This order ends lower than in the list, after a relaxation that strains the crystal by up to 2.1% and shifts atoms by up to 0.05 Å."]}}